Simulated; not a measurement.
{"formula": "Cs2HoTmSe4", "space_group": "P2/m", "property": "effective masses", "method": {"name": "r²SCAN+rVV10 without spin–orbit coupling or phonons, as the bare bands' conductivity masses, averaged over each edge's carriers at 300 K", "program": "Our DFT code and BoltzTraP2 26.3.1", "known_error": "We have no test with 4f electrons in the core, and in our tests against HSE06 with spin–orbit coupling, r²SCAN's mean masses were 8% off for the electrons of 12 semiconductors and 13% off for the holes of nine, which were mostly too light."}, "notes": ["A carrier's mass is the harmonic mean over directions.", "The distance to the next band is the least at one k-point, among the states within 0.1 eV of the edge.", "Real 4f levels, which are left out, can lie within the gap, and then take the place of a band edge.", "The remaining notes are on the crystal's structure and ground state.", "Ho and Tm are calculated as trivalent, with their 4f electrons held in the core, so those moments and levels are left out. Their PAW files are pslibrary's, regenerated with an added f projector that was set by agreement with VASP.", "Tm's empty 4f level may really lie below the conduction band, and narrow the gap.", "The gap in r²SCAN+rVV10 is usually too narrow, unless a real 4f level lies inside it."], "structure": {"cell": {"a": 7.214, "b": 4.166, "c": 8.643, "beta": 106.15}, "sites": [["Cs", "1a", 0, 0, 0], ["Cs", "1e", 0.5, 0.5, 0], ["Ho", "1f", 0, 0.5, 0.5], ["Tm", "1g", 0.5, 0, 0.5], ["Se", "2m", 0.2304, 0, 0.6854], ["Se", "2n", 0.2736, 0.5, 0.3154]], "relaxed_in": "r²SCAN+rVV10", "starting_structure": "a calculated one from the Alexandria database"}, "values": {"electron_mass_mₑ": 0.45, "electron_masses_by_direction_mₑ": {"along b": 0.41, "at 3° from a": 0.42, "at 3° from the normal to the ab plane": 0.54}, "electron_density_of_states_mass_mₑ": 1.1, "effective_density_of_conduction_states_at_300_K_per_cm3": 2.9e+19, "conduction_bottom_at": "Γ", "distance_to_the_next_conduction_band_eV": 0.0, "hole_mass_mₑ": 0.71, "hole_masses_by_direction_mₑ": {"along a": 0.5, "along b": 0.5, "normal to the ab plane": 3.9}, "hole_density_of_states_mass_mₑ": 1.5, "effective_density_of_valence_states_at_300_K_per_cm3": 4.5e+19, "valence_top_at": "Γ", "distance_to_the_next_valence_band_eV": 0.0}, "ground_state": {"method": "r²SCAN+rVV10", "program": "our DFT code", "energy_above_hull_meV_per_atom": 1, "magnetic_order_without_4f_moments": "none"}, "notes_on_the_results": {"notes": ["Two bands meet at the valence top, to within 5 meV."]}, "run_times": {"this_property": ["Our DFT code, r²SCAN+rVV10 single point with band energies (8 atoms, 36 k-points, bands at 63 k-points): 23 s on 4 vCPUs (Intel Xeon).", "Our DFT code, r²SCAN+rVV10 single point with band energies, 5 runs (8 atoms, 36 k-points): from 8 s (bands at 122 k-points) to 31 s (bands at 320 k-points) on 16 vCPUs (Intel Xeon), summing to 84 s.", "BoltzTraP2, band interpolation and Boltzmann transport (8 atoms, 5 bands, 691 irreducible k-points): 28 s on 4 vCPUs (AMD EPYC).", "Together these used 26 vCPU-minutes."]}}